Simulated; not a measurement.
{"formula": "Sr2CaBiO6", "space_group": "P2_1/c", "property": "magnetic ground state among collinear orders", "method": {"name": "r²SCAN", "program": "dft", "known_error": "On oxides and halides that come out as metals without a U in our tests, it told rightly whether a magnet has a net moment or is an antiferromagnet in 25 of 44, and gave moments to 32 of 38 that have no magnetic order. Its competing phases and elements may have used any of our builds. Put on one zero, their energies agreed within 0.13 meV per atom in nine of ten, but about one magnetic run in fifty ended in another state."}, "notes": ["The moments are spins alone, and a site's is that within a sphere whose radius is about 0.4 of its atom's shortest bond.", "A label such as O1 counts that element's sites, in the structure's order.", "The values with spin–orbit coupling rest on a further run, with no atom moved and the spins started along c. All the others leave it out.", "r²SCAN can give a metal moments that are too large, or that the real one lacks, and can choose the wrong order."], "caution": "Some of these results are doubtful; see the notes after them.", "structure": {"cell": {"a": 5.906, "b": 6.092, "c": 10.227, "beta": 124.63}, "sites": [["Sr", "4e", 0.2287, 0.051, 0.746], ["Ca", "2a", 0, 0, 0], ["Bi", "2d", 0.5, 0, 0.5], ["O", "4e", 0.1694, 0.1948, 0.4518], ["O", "4e", 0.2477, 0.7222, 0.4395], ["O", "4e", 0.3659, 0.041, 0.2627]], "relaxed_in": "r²SCAN", "starting_structure": "a calculated one from the Alexandria database"}, "values": {"magnetic_order": "ferromagnetic", "kind_of_order_is_decided_in_this_method": true, "net_moment_μB_per_formula_unit": 1.0, "magnetisation_T": 0.077, "site_moments_μB": {"O1": 0.09, "O2": 0.2, "O3": 0.2}, "spin_polarisation_at_fermi_level_percent": -100, "whole_band_gap_of_the_insulating_spin_eV": 3.15, "with_spin_orbit": {"sizes_of_spin_moments_μB": {"O": {"from": 0.09, "to": 0.2}}, "net_spin_moment_μB_per_formula_unit": 1.0}, "without_it_on_the_same_k_points": {"sizes_of_spin_moments_μB": {"O": {"from": 0.09, "to": 0.2}}, "net_spin_moment_μB_per_formula_unit": 1.0}, "list_of_orders": [{"order": "parallel spins", "energy_meV_per_magnetic_atom": 0}, {"order": "spins opposed in all of the O2–O3 pairs at 3.18 Å and none at 3.37 Å", "energy_meV_per_magnetic_atom": 4.8}, {"order": "spins opposed in all of the O2–O3 pairs at 3.18 Å and all at 3.37 Å", "energy_meV_per_magnetic_atom": 4.8}, {"order": "spins opposed in none of the O2–O3 pairs at 3.18 Å and all at 3.37 Å", "energy_meV_per_magnetic_atom": 5.7}]}, "ground_state": {"method": "r²SCAN", "program": "dft", "energy_above_hull_meV_per_atom": 76}, "notes_on_the_results": {"notes": ["By their coarse meshes of k-points, the list's energies can be several meV off.", "The polarisation is averaged over about 0.1 eV, and is negative since it favours the minority spin.", "This is the lowest state found from 52 collinear starts. The list's distances and energies, per magnetic atom, are from rougher runs with fewer k-points, on the structure relaxed from parallel spins. With the two compared states relaxed and with the full k-points, the best other state (spins opposed in all of the pairs at 3.18 Å and all at 3.37 Å) lies 4.6 meV per magnetic atom higher. The list leaves out the state without moments, which lies at +26. The atoms that count as magnetic here are 2/3 of the O.", "It is a half-metal, with its gap in the majority spin. The crystal's carriers and moments are those of holes in its anions' p bands. A functional without exact exchange spreads such holes too far, and so can a hybrid on the same symmetric structure. A real crystal would probably trap them, on single anions or in bonds between two, and not be a magnetic metal."]}}